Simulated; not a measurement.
{"formula": "NbPt3", "space_group": "P2_1/m", "property": "relaxed structure and ground state", "method": {"name": "rev-vdW-DF2", "program": "VASP 6.6.1", "in_general": "The crystal is relaxed with density functional theory in VASP, a plane-wave PAW code, using rev-vdW-DF2, a nonlocal van der Waals functional, with spin. DFT starts from a learned potential's guess (PET-MAD or PET-OMat) where that lies near the starting structure, and from the starting structure too where the guess goes far. A few collinear magnetic orders are tried wherever a moment survives, and the relaxation keeps the starting symmetry unless such an order lowers it. All this is at 0 K, for perfectly ordered crystals, without zero-point energy, spin–orbit coupling or a Hubbard U. VASP gives the energies, forces and stresses, and our own optimiser moves the atoms and the cell, with the stress corrected for the finite cutoff."}, "structure": {"cell": {"a": 4.906, "b": 5.577, "c": 9.35, "beta": 100.69}, "sites": [["Nb", "2e", 0.1204, 0.25, 0.3774], ["Nb", "2e", 0.2872, 0.25, 0.8726], ["Pt", "2e", 0.7073, 0.25, 0.128], ["Pt", "2e", 0.891, 0.25, 0.6244], ["Pt", "4f", 0.2081, 0.0015, 0.1229], ["Pt", "4f", 0.3804, 0.5008, 0.6258]], "relaxed_in": "rev-vdW-DF2", "starting_structure": "a calculated one from the Materials Project", "before_relaxation": {"space_group": "P2_1/m", "cell": {"a": 4.908, "b": 5.582, "c": 9.37, "beta": 100.65}, "sites": [["Nb", "2e", 0.1201, 0.25, 0.3779], ["Nb", "2e", 0.2867, 0.25, 0.8724], ["Pt", "2e", 0.7069, 0.25, 0.1278], ["Pt", "2e", 0.8907, 0.25, 0.6246], ["Pt", "4f", 0.2083, 0.0016, 0.1228], ["Pt", "4f", 0.3809, 0.5009, 0.6259]]}}, "values": {"volume_Å3_per_atom": 15.71, "density_g_per_cm3": 17.92, "formation_energy_eV_per_atom": -0.686, "band_gap_eV": 0.0, "magnetic_order": "none"}, "notes_on_the_results": {"notes": ["Relaxed NbPt₃: space group P2_1/m, 16 atoms in the primitive cell, 15.71 Å³ per atom, 17.92 g/cm³", "Neighbours: Nb1 has 12 Pt at 2.75 to 2.85 Å [anticuboctahedron]. Nb2 has 12 Pt at 2.74 to 2.85 Å [cuboctahedron]. Pt1 has 4 Nb (3 at 2.79 and 1 at 2.85 Å) and 8 Pt (2 at 2.79, 2 at 2.81 and 4 at 2.83 Å) [cuboctahedron]. Pt2 has 4 Nb (1 at 2.74, 1 at 2.75 and 2 at 2.79 Å) and 8 Pt (2 at 2.78, 2 at 2.83 and 4 at 2.87 Å) [anticuboctahedron]. Pt3 has 8 Pt at 2.77 to 2.87 Å and 4 Nb (2 at 2.81, 1 at 2.84 and 1 at 2.85 Å) [cuboctahedron]. Pt4 has 8 Pt at 2.78 to 2.87 Å and 4 Nb (2 at 2.81 and 2 at 2.82 Å) [anticuboctahedron]. The shortest Nb–Nb distance is 3.93 Å.", "Formation energy: −0.686 eV per atom, from bcc Nb (space group Im-3m) and fcc Pt (space group Fm-3m).", "Magnetism: no moments. No lower state came from starting with parallel spins.", "Band gap (rev-vdW-DF2): none, so it is a metal. The density of states at the Fermi level, averaged over about 0.1 eV, is 0.45 per eV per atom."]}, "run_times": {"this_calculation": ["VASP, rev-vdW-DF2 single point, 4 runs (16 atoms): from 75 s (24 k-points, spin-polarised, light settings) to 8.4 min (108 k-points, light settings) on 32 vCPUs, summing to 17 min.", "The learned potential PET-OMat, finite-difference Hessian to precondition DFT's relaxation (16 atoms): 11 s on 4 vCPUs (AMD EPYC).", "VASP, rev-vdW-DF2 relaxation (16 atoms, 90 k-points, 3 steps): 5.6 min on 32 vCPUs (Intel Xeon).", "VASP, rev-vdW-DF2 single point with band energies (16 atoms, 192 k-points, bands at 168 k-points): 30 min on 32 vCPUs (AMD EPYC).", "Together these used 28 vCPU-hours."]}}